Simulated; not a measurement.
{"material": "amorphous SiO₂/largely crystalline HfO₂ with an oxide layer of 75% Sn and 25% Na", "family": "dipole layers between amorphous silica and largely crystalline hafnia", "design": {"dopant": "Na", "codopant": "Sn", "share": 75}, "added_cations_1e14_per_cm2": {"Na": 1.81, "Sn": 5.44}, "method": "Learned potentials made this structure. NEP89 quenched the two films, and PET-MAD relaxed them, and then, with every mass set to 25 u, melted the middle of the stack at 5000 K, held it at 3200 K for 4.5 ps, cooled it to 1400 K in 9 ps and then to 100 K, and relaxed it. r²SCAN at 500 eV (PAW, Γ point, dipole correction) then relaxed it for up to 12 steps, towards 0.12 eV/Å. Atoms tagged 0 stayed where the potentials put them, and those tagged 2 moved as one body. The undoped stacks' and crystalline oxides' values were calculated beforehand in the DFT code, with the same PAW files. A threshold shift is the vacuum step of a blank, which is the same stack with a layer of HfO₂, less this stack's.", "check_against_measurements": "This method missed its check: for six elements, differences between mean shifts were 0.32 V off, where 0.25 was allowed and predicting no change gives 0.44. That supports a large change's direction, and not its size. The other quantities are unchecked. No measured shift was compared for Na. No measured shift was compared for Sn.", "limits": "There is no silicon channel, gate metal or fixed charge, and the layer was put at the interface by hand. The potentials have no explicit long-range electrostatics. PET-MAD's energies favour large dipoles more than r²SCAN's do, so it probably exaggerates differences between layers. The slab's free faces can set its gap. The melt's height is fixed by an assumed volume for each oxide, which the added thickness mostly repeats.", "note": "This is one small glass. Its step scatters from glass to glass by 0.6 to 1.2 V, depending on the layer, so only the mean of many is a prediction. A state's shares are as the DFT code divides it among the atoms, and another division would give other shares.", "zero_of_the_shifts": "The blank only adds HfO₂ to HfO₂, which should shift nothing, yet its vacuum step lies 0.26 ± 0.05 V from that of the stack with no layer, for an unknown cause. So the zero of these shifts is unsure by about that much, and those from the blank were mostly more negative than the measured ones.", "threshold_shift_of_all_cells_V": {"mean": -0.454, "standard_error": 0.077, "cells": 123, "mean_from_the_stack_with_no_layer": -0.196}, "r2SCAN": {"vacuum_step_hafnia_less_silica_eV": -1.305, "slab_gap_eV": 3.186, "highest_filled_state_shares": {"O": 0.95, "Si": 0.0, "Hf": 0.05, "Sn": 0.0, "Na": 0.0}, "lowest_empty_state_shares": {"O": 0.59, "Si": 0.04, "Hf": 0.04, "Sn": 0.31, "Na": 0.02}, "threshold_shift_V": 0.288, "largest_force_left_eV_per_angstrom": 0.089, "dopants": {"Na": {"effective_coordination_number": 3.67, "oxygen_bond_angstrom": 2.343, "share_of_its_oxygens_on_Si": 0.12, "share_of_its_oxygens_on_Hf": 0.62}, "Sn": {"effective_coordination_number": 4.64, "oxygen_bond_angstrom": 2.01, "share_of_its_oxygens_on_Si": 0.57, "share_of_its_oxygens_on_Hf": 0.39}}, "Si_O_Si_bridges": 41, "oxygens_on_one_Si": 14, "O_O_bonds": 0}, "structure_from_the_learned_potentials": {"cell_angstrom": [10.5, 10.5, 29.0], "elements": "O Si O O O Si Si Si Si O O Si O O O O Si O O O O O O Si O Si O O O O O Si O O O O Si O O Si O O Si O Si Si O O O Si Si Si Si O Si Si O Si O O O Si Si O O O O O O O O O O Hf O O O Hf Hf Hf O O O Hf O O O O Hf Hf Hf Hf O Hf Hf O O O O O Hf Hf O O O Hf Hf Hf O O O O O O O Hf O O O O O O O Hf O O Hf Hf Hf O O Hf O O O O Hf O O O O O O Hf Sn O Na O O O O Sn Na Sn O O O O Sn Sn O Sn O O O", "tags": "100111011111110000011000110101110111101010111000010100011101000001110001222211122121211111112122112221212221222211121112211212122111221122112212111111111111111111111", "positions_angstrom": [[7.36, 0.603, 12.025], [4.524, 10.298, 5.827], [1.972, 4.996, 6.373], [3.298, 0.14, 9.768], [1.056, 0.32, 15.11], [3.347, 3.449, 12.688], [3.104, 3.962, 6.943], [1.259, 3.695, 14.731], [4.027, 9.914, 11.046], [6.03, 1.477, 14.241], [0.53, 4.995, 15.329], [1.39, 8.63, 11.748], [3.194, 3.363, 11.058], [7.54, 2.335, 9.889], [4.598, 0.019, 7.465], [3.506, 0.895, 5.164], [0.924, 6.164, 6.838], [7.426, 4.479, 6.22], [9.435, 8.549, 8.537], [9.577, 5.194, 12.342], [4.801, 0.359, 12.076], [1.912, 10.171, 6.768], [0.801, 6.593, 8.407], [9.848, 1.529, 6.171], [4.453, 6.918, 13.216], [7.943, 4.836, 12.272], [3.828, 8.836, 5.603], [9.628, 1.76, 11.631], [4.62, 3.964, 6.276], [5.356, 7.878, 16.231], [4.308, 5.669, 10.839], [0.008, 7.659, 9.329], [3.237, 8.404, 8.121], [2.26, 3.043, 15.945], [7.733, 3.469, 13.119], [2.984, 8.975, 11.837], [2.214, 9.741, 15.561], [7.57, 10.186, 7.42], [7.723, 4.923, 15.466], [2.565, 8.672, 6.647], [0.991, 7.151, 12.335], [9.697, 3.078, 6.578], [8.3, 1.25, 10.85], [6.733, 5.924, 12.651], [5.097, 5.753, 12.339], [2.15, 1.126, 6.047], [9.974, 0.565, 7.484], [9.91, 5.659, 6.454], [6.497, 2.114, 6.807], [3.084, 4.748, 10.132], [7.138, 0.727, 6.237], [6.119, 0.358, 13.025], [8.919, 4.444, 6.926], [8.658, 4.427, 8.544], [4.135, 9.626, 8.75], [7.394, 3.888, 9.396], [5.06, 9.086, 10.001], [0.276, 5.957, 11.467], [6.092, 4.233, 8.422], [1.022, 8.622, 10.152], [2.488, 2.455, 6.943], [8.942, 10.105, 8.302], [6.124, 3.7, 6.879], [1.508, 7.546, 6.164], [8.492, 1.073, 5.392], [7.439, 4.704, 10.745], [8.714, 0.084, 9.819], [9.787, 6.696, 10.4], [3.309, 4.565, 8.408], [6.03, 0.002, 5.291], [0.724, 1.404, 5.314], [4.712, 4.294, 13.011], [3.583, 2.74, 22.018], [5.334, 3.856, 22.3], [0.087, 5.266, 21.818], [5.327, 5.227, 23.768], [1.865, 1.389, 19.7], [7.084, 0.231, 19.709], [7.074, 5.584, 19.73], [7.086, 1.273, 23.409], [7.084, 0.016, 21.827], [8.918, 1.48, 19.924], [1.832, 10.477, 23.781], [5.39, 2.884, 18.518], [7.081, 7.99, 22.01], [7.033, 9.409, 18.183], [1.713, 9.399, 20.08], [1.9, 6.592, 20.046], [2.047, 8.082, 18.534], [3.643, 0.282, 19.702], [0.05, 5.679, 19.725], [2.054, 2.86, 18.282], [3.572, 5.267, 21.818], [8.7, 2.948, 18.497], [8.837, 3.855, 22.302], [8.83, 5.23, 23.77], [1.664, 4.079, 19.889], [5.34, 4.124, 20.18], [8.839, 10.477, 23.779], [5.334, 10.478, 23.782], [5.331, 9.108, 22.31], [3.617, 5.53, 19.695], [3.58, 0.016, 21.826], [3.731, 9.395, 18.327], [0.086, 2.74, 22.02], [3.577, 6.518, 23.403], [1.834, 3.857, 22.306], [0.02, 0.311, 19.656], [0.085, 0.018, 21.822], [0.08, 7.992, 22.013], [5.337, 2.42, 23.829], [1.826, 7.67, 23.833], [8.841, 4.153, 20.177], [7.069, 6.869, 18.111], [7.063, 1.689, 18.263], [3.585, 1.271, 23.409], [7.034, 4.198, 18.228], [8.782, 6.718, 19.93], [9.034, 7.485, 16.335], [1.836, 2.42, 23.836], [5.332, 7.668, 23.831], [9.956, 4.664, 17.942], [0.163, 7.289, 18.398], [7.079, 6.52, 23.398], [3.594, 6.86, 18.111], [7.076, 5.266, 21.814], [5.367, 8.117, 18.347], [8.832, 9.108, 22.306], [0.086, 1.269, 23.41], [3.678, 0.037, 15.624], [5.294, 1.428, 19.969], [8.725, 8.127, 18.326], [7.088, 2.741, 22.015], [8.827, 7.67, 23.83], [9.744, 10.039, 17.824], [8.64, 2.444, 16.321], [1.83, 9.108, 22.306], [3.579, 7.991, 22.019], [3.689, 4.158, 18.203], [5.408, 9.392, 20.185], [1.83, 5.228, 23.78], [8.835, 2.421, 23.836], [8.894, 9.409, 20.13], [0.08, 6.522, 23.403], [10.333, 0.892, 13.264], [0.148, 1.953, 17.891], [8.057, 8.624, 14.688], [6.124, 9.394, 13.748], [8.962, 0.269, 14.588], [0.168, 2.565, 14.313], [2.626, 8.591, 14.502], [7.234, 3.018, 14.986], [5.788, 5.615, 16.424], [4.582, 8.361, 14.525], [0.533, 9.756, 12.504], [3.704, 1.671, 17.93], [5.325, 6.676, 19.908], [1.552, 5.246, 10.638], [9.91, 0.82, 16.283], [9.409, 5.582, 16.236], [3.399, 2.067, 13.518], [4.02, 1.958, 15.412], [5.479, 3.105, 16.177], [1.603, 9.093, 16.871], [2.08, 4.207, 13.414]]}, "structure_after_r2SCAN": {"cell_angstrom": [10.5, 10.5, 29.0], "elements": "O Si O O O Si Si Si Si O O Si O O O O Si O O O O O O Si O Si O O O O O Si O O O O Si O O Si O O Si O Si Si O O O Si Si Si Si O Si Si O Si O O O Si Si O O O O O O O O O O Hf O O O Hf Hf Hf O O O Hf O O O O Hf Hf Hf Hf O Hf Hf O O O O O Hf Hf O O O Hf Hf Hf O O O O O O O Hf O O O O O O O Hf O O Hf Hf Hf O O Hf O O O O Hf O O O O O O Hf Sn O Na O O O O Sn Na Sn O O O O Sn Sn O Sn O O O", "tags": "100111011111110000011000110101110111101010111000010100011101000001110001222211122121211111112122112221212221222211121112211212122111221122112212111111111111111111111", "positions_angstrom": [[7.335, 0.652, 11.963], [4.524, 10.298, 5.827], [1.972, 4.996, 6.373], [3.221, 0.142, 9.698], [0.989, 0.526, 14.851], [3.307, 3.509, 12.602], [3.104, 3.962, 6.943], [1.136, 3.856, 14.515], [3.988, 10.044, 11.003], [5.952, 1.517, 14.137], [0.454, 5.204, 15.068], [1.401, 8.689, 11.718], [3.17, 3.387, 10.978], [7.465, 2.378, 9.856], [4.598, 0.019, 7.465], [3.506, 0.895, 5.164], [0.924, 6.164, 6.838], [7.426, 4.479, 6.22], [9.435, 8.549, 8.537], [9.536, 5.282, 12.331], [4.749, 0.63, 11.888], [1.912, 10.171, 6.768], [0.801, 6.593, 8.407], [9.848, 1.529, 6.171], [4.355, 6.924, 13.168], [7.903, 4.918, 12.207], [3.828, 8.836, 5.603], [9.606, 1.854, 11.454], [4.62, 3.964, 6.276], [5.177, 7.996, 15.96], [4.268, 5.71, 10.783], [0.033, 7.681, 9.316], [3.237, 8.404, 8.121], [2.069, 3.178, 15.744], [7.654, 3.492, 12.932], [2.998, 9.112, 11.893], [2.033, 9.852, 15.353], [7.57, 10.186, 7.42], [7.649, 5.011, 15.184], [2.565, 8.672, 6.647], [1.001, 7.214, 12.311], [9.697, 3.078, 6.578], [8.248, 1.296, 10.777], [6.677, 5.995, 12.591], [5.044, 5.797, 12.279], [2.15, 1.126, 6.047], [9.974, 0.565, 7.484], [9.91, 5.659, 6.454], [6.497, 2.114, 6.807], [3.05, 4.782, 10.092], [7.138, 0.727, 6.237], [6.025, 0.472, 12.883], [8.919, 4.444, 6.926], [8.658, 4.427, 8.544], [4.135, 9.626, 8.75], [7.381, 3.928, 9.383], [5.042, 9.16, 10.03], [0.272, 6.009, 11.462], [6.092, 4.233, 8.422], [1.098, 8.616, 10.11], [2.488, 2.455, 6.943], [8.942, 10.105, 8.302], [6.124, 3.7, 6.879], [1.508, 7.546, 6.164], [8.492, 1.073, 5.392], [7.437, 4.824, 10.674], [8.653, 0.088, 9.797], [9.791, 6.76, 10.401], [3.309, 4.565, 8.408], [6.03, 0.002, 5.291], [0.724, 1.404, 5.314], [4.692, 4.32, 12.936], [3.408, 2.883, 21.686], [5.158, 4.0, 21.967], [-0.089, 5.41, 21.485], [5.151, 5.371, 23.436], [1.759, 1.52, 19.356], [6.925, 0.347, 19.384], [6.909, 5.708, 19.4], [6.911, 1.417, 23.076], [6.909, 0.16, 21.495], [8.765, 1.611, 19.631], [1.657, 10.62, 23.448], [5.247, 3.033, 18.195], [6.905, 8.134, 21.678], [6.852, 9.514, 17.878], [1.539, 9.527, 19.762], [1.72, 6.74, 19.743], [1.861, 8.197, 18.227], [3.49, 0.377, 19.378], [-0.117, 5.804, 19.399], [1.862, 2.995, 17.973], [3.396, 5.411, 21.485], [8.547, 3.055, 18.193], [8.662, 3.998, 21.97], [8.655, 5.373, 23.437], [1.46, 4.218, 19.565], [5.19, 4.271, 19.852], [8.663, 10.621, 23.447], [5.158, 10.621, 23.45], [5.156, 9.251, 21.977], [3.442, 5.667, 19.372], [3.405, 0.159, 21.493], [3.562, 9.492, 17.999], [-0.09, 2.884, 21.688], [3.402, 6.662, 23.071], [1.659, 4.001, 21.974], [-0.145, 0.438, 19.338], [-0.09, 0.161, 21.489], [-0.096, 8.135, 21.68], [5.162, 2.564, 23.496], [1.651, 7.814, 23.5], [8.674, 4.297, 19.85], [6.902, 6.971, 17.777], [6.906, 1.805, 17.964], [3.41, 1.414, 23.076], [6.888, 4.312, 17.908], [8.622, 6.855, 19.587], [8.847, 7.62, 15.991], [1.661, 2.563, 23.504], [5.156, 7.811, 23.498], [9.827, 4.745, 17.618], [0.002, 7.366, 18.009], [6.903, 6.664, 23.066], [3.382, 6.962, 17.779], [6.901, 5.41, 21.481], [5.196, 8.226, 18.015], [8.656, 9.252, 21.973], [-0.09, 1.412, 23.077], [3.554, 0.036, 15.272], [5.092, 1.564, 19.611], [8.543, 8.239, 17.987], [6.912, 2.885, 21.683], [8.652, 7.814, 23.497], [9.484, 10.164, 17.553], [8.507, 2.499, 16.058], [1.654, 9.252, 21.974], [3.404, 8.134, 21.686], [3.513, 4.247, 17.936], [5.23, 9.534, 19.86], [1.655, 5.372, 23.447], [8.66, 2.564, 23.503], [8.72, 9.537, 19.813], [-0.096, 6.666, 23.07], [10.326, 1.026, 13.075], [-0.011, 2.028, 17.623], [7.949, 8.67, 14.203], [5.906, 9.458, 13.474], [8.914, 0.323, 14.318], [0.042, 2.758, 14.049], [2.361, 8.545, 14.464], [7.089, 3.107, 14.782], [5.688, 5.771, 16.011], [4.344, 8.514, 14.298], [0.502, 9.849, 12.357], [3.566, 1.774, 17.469], [5.147, 6.806, 19.574], [1.524, 5.285, 10.611], [9.777, 0.893, 16.019], [9.306, 5.733, 15.941], [3.285, 2.136, 13.437], [3.843, 2.012, 15.337], [5.326, 3.26, 15.925], [1.342, 9.455, 16.726], [2.051, 4.337, 13.254]]}, "run_times": ["melt and quench of 2 cells with the learned potential PET-MAD, 64 runs (165 atoms): 2,116 to 9,102 s each on 4 vCPUs (AMD EPYC, Intel Xeon).", "r²SCAN relaxation, 128 runs (165 atoms): 138 to 1,027 s each on 16 vCPUs (AMD EPYC, Intel Xeon).", "HSE06 single point, 4 runs (165 atoms): 750 to 912 s each on 16 vCPUs (Intel Xeon)."]}